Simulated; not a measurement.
{"formula": "TmAuSn", "space_group": "F-43m", "property": "Seebeck coefficient against doping and temperature", "of": {"carriers": "electrons"}, "method": {"name": "Boltzmann equation at a constant relaxation time, on r²SCAN's bands with spin–orbit coupling", "program": "VASP 6.6.1 and BoltzTraP2 26.3.1", "known_error": "In our tests on six undoped semimetals at 300 K, it had the wrong sign in four, and missed the measured coefficients by 9 to 177 μV/K. In later tests with our DFT code on ScAs and WSi₂, whose bands overlap by over 1 eV, it had the right signs, and missed their small coefficients by up to 7 μV/K. In our tests on 18 doped crystals with gaps under 1 eV in r²SCAN, it missed 76 measured coefficients by 24 μV/K in the median, and nine in ten by under 100."}, "notes": ["The bands are VASP's, with its own PAW files, since our DFT code can't give spin–orbit coupling with the PAW files that we made to hold 4f in the core. So their gap without the coupling can differ from the ground state's.", "BoltzTraP2 interpolated the bands from 189 k-points that symmetry leaves distinct, and misses further points near the edges by about 1 meV.", "Each mass is that of one parabolic band with as many electrons and the same conductivity or Seebeck coefficient. Those are of the electrons alone, and count the undoped crystal's own among them.", "While one sign of carrier conducts, the coefficient depends on how the relaxation time changes with energy, and not on its length. The second set of values has scattering in proportion to the density of states, which in doped crystals missed measurements by more, nearly always falling short, and sometimes had the wrong sign. Among undoped semimetals it had the measured sign in CoSi, NbP, NbAs, TaAs and ScAs, but on r²SCAN's bands not in Fe₂VAl.", "Doping only moves the Fermi level in the static crystal's bands, which is crude at 10²¹ per cm³. Phonon drag and polarons are left out, and whether the crystal can be so doped or so heated isn't calculated.", "The remaining notes are on the crystal's structure and ground state.", "Tm is calculated as trivalent, with its 4f electrons held in the core, so their moment and levels are left out. Its PAW file is pslibrary's, regenerated with an added f projector that was set by agreement with VASP.", "Tm's empty 4f level may really lie below the conduction band, and narrow the gap.", "In an intermetallic compound, boride, carbide or silicide of a transition metal, the gap in r²SCAN can be too wide as well as too narrow.", "With spin–orbit coupling a gap in r²SCAN is usually too narrow, so it needn't be nearer the real one than the gap without.", "The ground state's values with spin–orbit coupling are our DFT code's without it, plus the changes that VASP finds in r²SCAN, since our DFT code can't add it with our PAW files that hold 4f electrons in the core."], "caution": "Some of these results are doubtful; see the notes after them.", "structure": {"cell": {"a": 6.619}, "sites": [["Tm", "4a", 0, 0, 0], ["Au", "4c", 0.25, 0.25, 0.25], ["Sn", "4b", 0.5, 0.5, 0.5]], "relaxed_in": "r²SCAN", "starting_structure": "a measured one from the Crystallography Open Database"}, "values": {"net_doping_per_cm3": [1e+18, 1e+19, 1e+20, 1e+21], "seebeck_coefficient_microvolt_per_K": {"300 K": [-37, -45, -88, -35], "600 K": [-39, -45, -93, -67], "900 K": [-40, -45, -83, -94]}, "seebeck_coefficient_with_scattering_by_density_of_states_microvolt_per_K": {"300 K": [39, 33, -31, -21], "600 K": [30, 27, -8, -41], "900 K": [20, 18, -2, -56]}, "conductivity_over_relaxation_time_1e18_per_ohm_m_s": {"300 K": [6.6, 6.8, 9.8, 65], "600 K": [11, 11, 13, 64], "900 K": [17, 17, 18, 63]}, "undoped_seebeck_coefficient_microvolt_per_K": {"300 K": -36, "600 K": -38, "900 K": -40}, "undoped_seebeck_coefficient_with_scattering_by_density_of_states_microvolt_per_K": {"300 K": 40, "600 K": 30, "900 K": 21}, "undoped_conductivity_over_relaxation_time_1e18_per_ohm_m_s": {"300 K": 6.6, "600 K": 11, "900 K": 17}, "undoped_carriers_of_each_sign_per_cm3": {"300 K": 4.4e+19, "600 K": 7.9e+19, "900 K": 1.3e+20}, "fermi_level_above_the_conduction_band_bottom_eV": {"300 K": [0.01, 0.01, 0.05, 0.28], "600 K": [-0.01, 0.0, 0.04, 0.27], "900 K": [-0.02, -0.02, 0.02, 0.26]}, "conductivity_mass_in_electron_masses": {"300 K": [0.4, 0.4, 0.4, 0.44], "600 K": [0.41, 0.41, 0.41, 0.44], "900 K": [0.42, 0.42, 0.42, 0.45]}, "seebeck_mass_in_electron_masses": {"300 K": [1.3, 1.3, 1.3, 1.2], "600 K": [1.2, 1.2, 1.2, 1.2], "900 K": [1.2, 1.2, 1.2, 1.2]}, "highest_power_factor_over_relaxation_time_1e10_W_per_m_K2_s": {"300 K": 12, "600 K": 32, "900 K": 56}, "doping_at_that_power_factor_per_cm3": {"300 K": 3e+20, "600 K": 5e+20, "900 K": 9e+20}, "seebeck_coefficient_at_that_power_factor_microvolt_per_K": {"300 K": -76, "600 K": -94, "900 K": -99}, "with_a_coefficient_of_at_least_100_microvolt_per_K": {"highest_power_factor_over_relaxation_time_1e10_W_per_m_K2_s": {"600 K": 32, "900 K": 56}, "doping_at_that_power_factor_per_cm3": {"600 K": 4e+20, "900 K": 9e+20}, "seebeck_coefficient_at_that_power_factor_microvolt_per_K": {"600 K": -101, "900 K": -100}}, "overlap_of_these_bands_eV": 0.08}, "ground_state": {"method": "r²SCAN", "program": "our DFT code", "energy_above_hull_meV_per_atom": 0, "magnetic_order_without_4f_moments": "none"}, "notes_on_the_results": {"notes": ["The undoped crystal's own electrons and holes change the coefficient by 10 μV/K or more up to 10²⁰ per cm³ at 300 K, up to 10²⁰ at 600 K and up to 10²⁰ at 900 K, and the second set's often at heavier doping and lower temperature too. Those values hang on the overlap, and on giving electrons and holes the same relaxation time. r²SCAN can close a real gap. In our DFT code and without spin–orbit coupling, HSE06 gives these bands a gap of 0.19 eV.", "The bands have an overlap of 0.08 eV, against a gap of 0.09 eV without spin–orbit coupling. A narrow gap or an overlap can change much with the method, and these results with it. The 4f electrons of Tm are held in the core. That leaves out their moments, which would scatter the carriers, and their levels, which may lie in the gap and trap them.", "Within 0.3 eV of their bottom, the conduction bands have minima at X (3 valleys). Valleys with a barrier of under 15 meV between them count as one.", "The undoped values hang on the overlap, and the coefficient above all on the assumption that electrons and holes have the same relaxation time. At 300, 600 and 900 K the two sets disagree even in its sign, so the bands alone don't settle it.", "The highest power factor is sought among the dopings of 10¹⁷ to 10²¹ per cm³ that give the coefficient the carriers' own sign, and leave the Fermi level within 0.5 eV of the overlap. At 300, 600 and 900 K its coefficient is under 100 μV/K in size, so the carriers' own conduction of heat would leave a poor thermoelectric."]}, "run_times": {"this_property": ["VASP, r²SCAN single point, 2 runs (3 atoms): 30 s (4×4×4 k-mesh, light settings) and 96 s (12×12×12 k-mesh) on 4 vCPUs (AMD EPYC).", "VASP, r²SCAN single point with band energies (3 atoms, 9×9×9 k-mesh, bands at 79 k-points): 2.0 min on 4 vCPUs (AMD EPYC).", "VASP, r²SCAN+SOC single point with band energies, 4 runs (3 atoms, 9×9×9 k-mesh): from 3.2 min (bands at 29 k-points) to 6.3 min (bands at 98 k-points) on 16 vCPUs, summing to 18 min.", "BoltzTraP2, band interpolation and Boltzmann transport (3 atoms, 8 bands, 189 irreducible k-points): 15 s on 4 vCPUs (AMD EPYC).", "BoltzTraP2, band interpolation and search for valleys (3 atoms, 8 bands, 189 irreducible k-points): 21 s on 4 vCPUs (AMD EPYC).", "Together these used 5.0 vCPU-hours."]}}